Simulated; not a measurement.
{"formula": "BaAlNbO5", "space_group": "C2/c", "property": "point defect", "of": {"defect": "K on Ba's site"}, "method": {"name": "DD-RSH-CAM supercell at one k-point, with the atoms held where r²SCAN left them after a search in PBEsol, and corrected for its size", "program": "VASP 6.6.1, with our DFT code for the band gap and the permittivities, and pydefect 0.10.1 for the correction", "known_error": "Four deep acceptors' levels were 0.4 to 1.2 eV deeper than measured."}, "notes": ["Charges from +3 to −1 were calculated, in a supercell of 80 atoms whose images lie 10.6 Å apart. There, at one mean-value k-point, away from Γ, VASP relaxed 15 defect structures with PBEsol, and then, with r²SCAN, the best at each charge that the defect held. A relaxation stops, often at its first step in the second functional, once it is predicted to gain under 4 meV more in the first or 8 meV in the second, and that gain is counted. One that runs out of steps may have up to 50 meV left. The size correction (after Kumagai and Oba) uses a static permittivity of 13 to 146 by axis.", "VASP then ran DD-RSH-CAM on three of the defect's structures and on the perfect cell, with the atoms held. Those are the states that were stable in r²SCAN or might become so, and the hybrid hasn't tested any other charge. The valence-band top is the perfect cell's highest level, moved by r²SCAN's step from its k-point to the true top, and the gap of 5.9 eV is DD-RSH-CAM's by our DFT code. DD-RSH-CAM's share of exact exchange falls from 100% at short range to 24% at long range, which is the inverse of the crystal's electronic permittivity, and is half way between at 0.4 Å. Where a band edge is made of d levels whose shell isn't full, DD-RSH-CAM's gap can be far too wide: by 1 to 3 eV in the monoxides from MnO to NiO (Liu et al., 2020, J. Phys.: Condens. Matter 32, 015502). In our tests it is 0.7 eV too wide in TiO₂, whose shell is empty, and in LiCoO₂, whose cobalt has no moment, it is 6.5 eV where HSE06 gives 4.2.", "This K has no valence electron left to give once the defect's charge is −1, so at +1 the further holes are on the host's atoms. Only the nearest neighbours are listed, so longer bonds may be left out.", "The remaining notes are on the crystal's structure and ground state.", "In a wide-gap oxide of Ti, V, Nb, Ta, Mo or W, the gap in r²SCAN is typically 0 to 15% below the measured edge of absorption, by our tests."], "caution": "Some of these results are doubtful; see the notes after them.", "structure": {"cell": {"a": 7.042, "b": 9.358, "c": 7.524, "beta": 114.39}, "sites": [["Ba", "4e", 0, 0.3321, 0.25], ["Al", "4e", 0, 0.6898, 0.25], ["Nb", "4a", 0, 0, 0], ["O", "4e", 0, 0.0556, 0.25], ["O", "8f", 0.0856, 0.1989, 0.605], ["O", "8f", 0.204, 0.4281, 0.8987]], "relaxed_in": "r²SCAN", "starting_structure": "a guess, made by putting other elements into a known structure and scaling its cell"}, "values": {"host_band_gap_eV": 5.88, "stable_charges": [1, 0, -1], "further_charges_may_be_stable": true, "transition_levels": [{"charges": "+1/0", "above_valence_band_eV": 1.25, "below_conduction_band_eV": 4.63}, {"charges": "0/-1", "above_valence_band_eV": 2.06, "below_conduction_band_eV": 3.82}]}, "ground_state": {"method": "r²SCAN", "program": "our DFT code", "energy_above_hull_meV_per_atom": 56, "magnetic_order": "none"}, "notes_on_the_results": {"notes": ["As the Fermi level rises through the gap, the defect's charge goes from +1 to 0, then −1. (+1/0) lies 1.25 eV above the valence-band top and 4.63 eV below the conduction-band bottom. (0/−1) lies 2.06 eV above the valence-band top and 3.82 eV below the conduction-band bottom.", "Counting from the valence-band top, the study from r²SCAN's energies, in HSE06's gap of 4.5 eV, has (0/−1) at 1.18 eV. That puts (0/−1) 3.30 eV below HSE06's conduction-band bottom. That study's energy at a charge of 0 isn't plain r²SCAN's, whose self-interaction tends to spread a carrier. The trapped hole's energy is taken from its orbital, as calculated in the same structure without that carrier.", "At a charge of −1, it has 7 O at 2.57 to 2.85 Å, where Ba had 7 O at 2.59 to 2.78 Å. At a charge of 0, with one unpaired electron and 80% of the atoms' spin on one O, it has 7 O at 2.56 to 2.85 Å, where Ba had 7 O at 2.59 to 2.78 Å. At a charge of +1, it has 7 O at 2.51 to 3.01 Å, where Ba had 7 O at 2.59 to 2.78 Å (of which 1 O is now 3.77 Å away), and lies 0.5 Å off the site, and one O atom has moved 2.0 Å off its site, and two O have formed a bond of 1.49 Å.", "At a charge of +1, DD-RSH-CAM leaves a force of 1.9 eV/Å, net of any in the perfect cell, on an atom, so that state might gain up to some tenths of an eV by relaxing. With self-interaction taken out, the study in r²SCAN traps a hole 1.18 eV from the valence-band top, at a charge of 0. Methods can differ by half an eV or more on such a carrier, even on one structure.", "No starting structure put a second hole into the first one's distortion, so a state with two may lie lower than any here, which would deepen its level or add one.", "In the study in r²SCAN, the last hole at a charge of +1 is bound hardly more deeply, if at all, than one that traps itself in the perfect crystal, which gains 0.91 eV with its self-interaction avoided. So it may belong or pass to the host, and that charge may not be stable."]}, "run_times": {"this_property": ["Our DFT code, r²SCAN DFPT permittivity and Born charges with their ground state (16 atoms, 45 k-points, further k-points of its own for the field's response): 21 s on 16 vCPUs (Intel Xeon).", "Our DFT code, RPA@r²SCAN dielectric matrix at one q-point with its ground state (16 atoms, 3 k-points, 942 empty bands, 150 eV screening cutoff): 17 s on 16 vCPUs (Intel Xeon).", "Our DFT code, DD-RSH-CAM single point (16 atoms, 24 k-points): 48 s on 16 vCPUs (Intel Xeon).", "Our DFT code, DD-RSH-CAM's screened stand-in single point with band energies (16 atoms, 24 k-points, bands at 5 k-points): 70 s on 16 vCPUs (Intel Xeon).", "Our DFT code, r²SCAN single point (16 atoms, 45 k-points): 12 s on 4 vCPUs (Intel Xeon).", "Our DFT code, HSE06 single point with band energies (16 atoms, 24 k-points, bands at 5 k-points): 64 s on 16 vCPUs (Intel Xeon).", "Our DFT code, r²SCAN single point with band energies (16 atoms, 84 k-points, bands at 4 k-points): 24 s on 4 vCPUs (Intel Xeon).", "Our DFT code, r²SCAN DFPT Γ-point phonons, permittivity and Born charges with their ground state (16 atoms, 45 k-points, further k-points of its own for the field's response): 67 s on 16 vCPUs (Intel Xeon).", "Our DFT code, r²SCAN DFPT Γ-point phonons with their ground state (16 atoms, 160 k-points): 63 s on 16 vCPUs (Intel Xeon).", "pydefect, finite-size charge corrections, 25 runs: 2 to 5 s each on 4 vCPUs, summing to 73 s.", "Its runs, timed or not, include those on the perfect crystal, and the semilocal search for the defect's structures."]}}